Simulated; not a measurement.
{"material": "amorphous SiO₂/largely crystalline HfO₂ with an oxide layer of 75% La and 25% Nb", "family": "dipole layers between amorphous silica and largely crystalline hafnia", "design": {"dopant": "Nb", "codopant": "La", "share": 75}, "added_cations_1e14_per_cm2": {"La": 5.44, "Nb": 1.81}, "method": "Learned potentials made this structure. NEP89 quenched the two films, and PET-MAD relaxed them, and then, with every mass set to 25 u, melted the middle of the stack at 5000 K, held it at 3200 K for 4.5 ps, cooled it to 1400 K in 9 ps and then to 100 K, and relaxed it. r²SCAN at 500 eV (PAW, Γ point, dipole correction) then relaxed it for up to 12 steps, towards 0.12 eV/Å. Atoms tagged 0 stayed where the potentials put them, and those tagged 2 moved as one body. The undoped stacks' and crystalline oxides' values were calculated beforehand in the DFT code, with the same PAW files. A threshold shift is the vacuum step of a blank, which is the same stack with a layer of HfO₂, less this stack's.", "check_against_measurements": "This method missed its check: for six elements, differences between mean shifts were 0.32 V off, where 0.25 was allowed and predicting no change gives 0.44. That supports a large change's direction, and not its size. The other quantities are unchecked. No measured shift was compared for Nb.", "limits": "There is no silicon channel, gate metal or fixed charge, and the layer was put at the interface by hand. The potentials have no explicit long-range electrostatics. PET-MAD's energies favour large dipoles more than r²SCAN's do, so it probably exaggerates differences between layers. The slab's free faces can set its gap. The melt's height is fixed by an assumed volume for each oxide, which the added thickness mostly repeats.", "note": "This is one small glass. Its step scatters from glass to glass by 0.6 to 1.2 V, depending on the layer, so only the mean of many is a prediction. A state's shares are as the DFT code divides it among the atoms, and another division would give other shares.", "zero_of_the_shifts": "The blank only adds HfO₂ to HfO₂, which should shift nothing, yet its vacuum step lies 0.26 ± 0.05 V from that of the stack with no layer, for an unknown cause. So the zero of these shifts is unsure by about that much, and those from the blank were mostly more negative than the measured ones.", "threshold_shift_of_all_cells_V": {"mean": -0.548, "standard_error": 0.065, "cells": 128, "mean_from_the_stack_with_no_layer": -0.283}, "r2SCAN": {"vacuum_step_hafnia_less_silica_eV": -0.41, "slab_gap_eV": 4.303, "highest_filled_state_shares": {"O": 0.93, "Si": 0.0, "Hf": 0.01, "Nb": 0.01, "La": 0.05}, "lowest_empty_state_shares": {"O": 0.66, "Si": 0.29, "Hf": 0.01, "Nb": 0.0, "La": 0.03}, "threshold_shift_V": -1.381, "largest_force_left_eV_per_angstrom": 0.114, "dopants": {"La": {"effective_coordination_number": 5.34, "oxygen_bond_angstrom": 2.411, "share_of_its_oxygens_on_Si": 0.13, "share_of_its_oxygens_on_Hf": 0.52}, "Nb": {"effective_coordination_number": 4.4, "oxygen_bond_angstrom": 1.905, "share_of_its_oxygens_on_Si": 0.1, "share_of_its_oxygens_on_Hf": 0.3}}, "Si_O_Si_bridges": 46, "oxygens_on_one_Si": 4, "O_O_bonds": 0}, "structure_from_the_learned_potentials": {"cell_angstrom": [10.5, 10.5, 30.0], "elements": "O O Si O Si O Si O O O O Si O Si O O Si O O O O O O Si O O O O Si O O O Si Si Si O O Si O O Si O Si O O Si Si O O Si O Si Si O Si Si O O O O O O O O O O O Si O O Si Si Hf O O Hf O Hf Hf O O O O O O Hf O Hf O O O O O Hf Hf O Hf Hf O O Hf Hf O O Hf Hf Hf O O Hf O Hf O O O O O O Hf Hf O O O Hf O Hf O O O O O O O O O O O O Hf O O O Hf Hf O O O O Nb La O O O La La O O La La Nb O O O O La O", "tags": "1110001100010010101011111100111101111010010011000101000010111001101101012222221122122222112122221221112112112121112222121212112111211111211211211111111111111111111111", "positions_angstrom": [[7.06, 2.872, 10.808], [3.132, 5.662, 10.366], [0.513, 7.512, 11.477], [10.055, 2.446, 9.19], [4.059, 4.326, 6.24], [10.076, 6.903, 8.032], [3.094, 6.353, 11.824], [0.39, 1.052, 12.588], [9.13, 8.247, 6.153], [6.52, 6.773, 7.995], [8.006, 0.011, 6.085], [4.477, 8.962, 10.888], [5.602, 4.932, 6.174], [1.937, 6.441, 5.932], [1.112, 7.521, 9.978], [5.473, 0.71, 6.822], [5.4, 5.451, 13.664], [7.048, 4.171, 8.227], [3.837, 5.554, 13.027], [9.766, 10.467, 7.938], [9.362, 0.35, 10.426], [5.837, 8.253, 10.33], [3.676, 9.57, 9.609], [3.021, 0.574, 9.563], [4.927, 4.053, 9.811], [9.552, 6.76, 11.642], [3.003, 5.303, 5.394], [2.064, 6.485, 7.557], [0.257, 0.121, 11.263], [6.17, 6.855, 13.627], [1.909, 3.692, 9.37], [5.186, 5.034, 15.219], [3.913, 1.186, 6.666], [8.79, 6.08, 10.317], [6.563, 4.064, 9.813], [4.671, 10.113, 12.008], [1.557, 6.63, 12.344], [9.46, 9.825, 6.448], [7.354, 5.353, 10.496], [7.665, 1.368, 8.28], [1.809, 9.397, 6.189], [8.246, 7.534, 9.697], [6.841, 5.403, 7.171], [6.835, 9.361, 8.198], [0.238, 9.068, 11.851], [0.396, 3.601, 10.002], [6.793, 7.977, 9.054], [0.389, 10.054, 5.664], [3.007, 0.001, 5.957], [4.275, 1.209, 12.015], [3.948, 2.685, 5.948], [3.386, 4.432, 9.323], [1.074, 7.456, 8.392], [0.328, 6.162, 5.627], [9.141, 1.09, 8.954], [9.542, 6.713, 6.505], [2.881, 1.713, 12.633], [3.537, 4.511, 7.721], [4.016, 1.516, 10.433], [5.516, 1.912, 12.719], [9.927, 4.954, 9.884], [3.166, 1.264, 8.112], [1.465, 8.93, 7.752], [0.764, 3.323, 11.559], [3.693, 7.82, 11.667], [2.218, 7.992, 5.427], [7.908, 10.4, 13.47], [6.805, 2.884, 12.468], [8.254, 5.712, 6.392], [1.534, 0.425, 10.249], [6.946, 0.243, 7.328], [1.383, 2.381, 12.766], [9.758, 8.778, 24.169], [2.754, 2.281, 22.6], [8.003, 4.685, 24.595], [8.007, 0.87, 23.08], [9.752, 2.283, 22.597], [4.505, 0.87, 23.083], [0.894, 5.13, 19.091], [8.052, 1.098, 20.943], [2.754, 7.528, 22.583], [1.006, 9.922, 24.601], [8.063, 8.888, 20.765], [8.009, 9.927, 24.601], [9.756, 5.001, 22.781], [6.257, 8.779, 24.173], [6.255, 10.255, 22.791], [1.008, 6.116, 23.063], [4.324, 3.608, 20.49], [6.246, 3.909, 18.77], [4.503, 9.926, 24.606], [0.911, 6.3, 20.925], [9.761, 7.529, 22.581], [2.756, 3.534, 24.181], [6.255, 3.537, 24.177], [8.004, 2.241, 24.552], [2.763, 2.455, 20.563], [9.754, 3.535, 24.179], [9.757, 10.255, 22.785], [9.561, 9.12, 18.735], [4.517, 0.087, 19.02], [7.873, 5.02, 19.074], [4.507, 2.239, 24.557], [7.96, 3.62, 20.658], [6.374, 7.621, 20.41], [1.006, 0.87, 23.079], [9.716, 2.508, 20.433], [3.286, 9.12, 19.494], [1.006, 7.48, 24.539], [9.723, 7.708, 20.384], [1.006, 4.679, 24.597], [9.752, 4.224, 16.545], [2.119, 7.582, 15.938], [6.113, 9.29, 19.242], [6.256, 5.002, 22.775], [8.009, 7.486, 24.534], [6.251, 2.281, 22.596], [2.758, 4.999, 22.783], [2.691, 7.466, 20.391], [8.007, 6.119, 23.061], [9.813, 6.415, 18.755], [4.507, 4.683, 24.597], [8.018, 6.319, 20.868], [2.756, 8.777, 24.171], [0.957, 1.103, 20.979], [7.963, 10.368, 19.387], [1.002, 2.236, 24.554], [4.56, 6.78, 20.88], [8.324, 7.849, 15.308], [4.806, 8.3, 15.916], [6.258, 7.532, 22.582], [2.583, 1.283, 18.942], [1.207, 4.106, 17.327], [1.074, 3.604, 20.402], [9.761, 1.089, 18.99], [3.521, 3.088, 16.26], [4.51, 7.485, 24.534], [6.314, 1.3, 18.896], [6.11, 2.675, 20.428], [2.756, 10.253, 22.787], [1.516, 9.839, 17.359], [9.882, 10.342, 15.438], [4.506, 6.118, 23.062], [0.96, 10.358, 19.236], [6.75, 6.715, 18.678], [1.466, 3.163, 14.149], [4.503, 1.074, 20.9], [0.049, 5.748, 15.613], [3.198, 9.173, 16.158], [6.52, 6.879, 16.289], [7.88, 4.857, 16.921], [9.581, 3.85, 18.724], [2.437, 6.319, 18.787], [5.7, 2.869, 16.693], [1.797, 1.647, 16.145], [4.165, 0.222, 17.096], [0.951, 8.791, 20.49], [7.914, 8.291, 13.168], [2.397, 5.17, 15.493], [8.621, 1.061, 14.797], [2.699, 10.27, 14.832], [7.274, 1.237, 16.011], [6.204, 4.363, 12.798], [9.821, 2.52, 15.626], [10.341, 8.16, 16.457], [8.032, 2.557, 13.415]]}, "structure_after_r2SCAN": {"cell_angstrom": [10.5, 10.5, 30.0], "elements": "O O Si O Si O Si O O O O Si O Si O O Si O O O O O O Si O O O O Si O O O Si Si Si O O Si O O Si O Si O O Si Si O O Si O Si Si O Si Si O O O O O O O O O O O Si O O Si Si Hf O O Hf O Hf Hf O O O O O O Hf O Hf O O O O O Hf Hf O Hf Hf O O Hf Hf O O Hf Hf Hf O O Hf O Hf O O O O O O Hf Hf O O O Hf O Hf O O O O O O O O O O O O Hf O O O Hf Hf O O O O Nb La O O O La La O O La La Nb O O O O La O", "tags": "1110001100010010101011111100111101111010010011000101000010111001101101012222221122122222112122221221112112112121112222121212112111211111211211211111111111111111111111", "positions_angstrom": [[6.977, 2.796, 10.737], [3.047, 5.792, 10.156], [0.434, 7.518, 11.467], [10.055, 2.446, 9.19], [4.059, 4.326, 6.24], [10.076, 6.903, 8.032], [3.005, 6.345, 11.676], [0.243, 1.036, 12.537], [9.13, 8.247, 6.153], [6.52, 6.773, 7.995], [8.006, 0.011, 6.085], [4.429, 8.963, 10.877], [5.602, 4.932, 6.174], [1.937, 6.441, 5.932], [1.038, 7.571, 9.969], [5.473, 0.71, 6.822], [5.165, 5.265, 13.452], [7.048, 4.171, 8.227], [3.7, 5.301, 12.676], [9.766, 10.467, 7.938], [9.304, 0.328, 10.399], [5.808, 8.269, 10.316], [3.657, 9.586, 9.583], [2.958, 0.567, 9.556], [4.889, 4.097, 9.825], [9.486, 6.747, 11.654], [3.003, 5.303, 5.394], [2.064, 6.485, 7.557], [0.191, 0.084, 11.232], [5.803, 6.73, 13.53], [1.894, 3.685, 9.384], [4.817, 4.696, 14.93], [3.913, 1.186, 6.666], [8.765, 6.066, 10.319], [6.525, 4.055, 9.804], [4.505, 10.125, 12.0], [1.496, 6.602, 12.261], [9.46, 9.825, 6.448], [7.343, 5.322, 10.488], [7.665, 1.368, 8.28], [1.809, 9.397, 6.189], [8.233, 7.516, 9.69], [6.841, 5.403, 7.171], [6.835, 9.361, 8.198], [0.179, 9.062, 11.843], [0.374, 3.611, 9.998], [6.793, 7.977, 9.054], [0.389, 10.054, 5.664], [3.007, 0.001, 5.957], [4.107, 1.212, 12.033], [3.948, 2.685, 5.948], [3.354, 4.449, 9.307], [1.074, 7.456, 8.392], [0.328, 6.162, 5.627], [9.141, 1.09, 8.954], [9.542, 6.713, 6.505], [2.731, 1.715, 12.7], [3.537, 4.511, 7.721], [3.864, 1.56, 10.462], [5.336, 1.958, 12.714], [9.916, 4.965, 9.868], [3.166, 1.264, 8.112], [1.465, 8.93, 7.752], [0.696, 3.335, 11.557], [3.651, 7.8, 11.633], [2.218, 7.992, 5.427], [7.327, 10.276, 13.059], [6.695, 2.803, 12.385], [8.254, 5.712, 6.392], [1.465, 0.391, 10.218], [6.946, 0.243, 7.328], [1.214, 2.35, 12.764], [9.089, 8.321, 23.869], [2.085, 1.824, 22.3], [7.334, 4.228, 24.296], [7.337, 0.413, 22.78], [9.083, 1.826, 22.297], [3.836, 0.413, 22.784], [0.237, 4.684, 18.85], [7.369, 0.65, 20.648], [2.085, 7.071, 22.284], [0.337, 9.465, 24.301], [7.379, 8.446, 20.473], [7.34, 9.47, 24.301], [9.087, 4.544, 22.481], [5.587, 8.322, 23.873], [5.585, 9.798, 22.491], [0.338, 5.659, 22.764], [3.684, 3.162, 20.23], [5.628, 3.471, 18.524], [3.833, 9.469, 24.306], [0.282, 5.851, 20.629], [9.092, 7.072, 22.281], [2.087, 3.077, 23.882], [5.586, 3.08, 23.877], [7.334, 1.784, 24.253], [2.129, 2.013, 20.272], [9.085, 3.078, 23.879], [9.088, 9.798, 22.485], [8.927, 8.684, 18.503], [3.869, -0.352, 18.692], [7.27, 4.554, 18.81], [3.838, 1.782, 24.257], [7.341, 3.167, 20.377], [5.709, 7.173, 20.125], [0.337, 0.412, 22.779], [9.085, 2.047, 20.155], [2.602, 8.714, 19.201], [0.337, 7.023, 24.239], [9.052, 7.273, 20.128], [0.337, 4.222, 24.297], [9.236, 3.645, 16.295], [1.304, 7.261, 15.431], [5.439, 8.818, 18.921], [5.587, 4.545, 22.476], [7.34, 7.029, 24.235], [5.582, 1.824, 22.296], [2.088, 4.542, 22.483], [2.03, 7.042, 20.072], [7.337, 5.662, 22.762], [9.143, 5.96, 18.524], [3.838, 4.226, 24.297], [7.365, 5.874, 20.599], [2.086, 8.32, 23.871], [0.304, 0.641, 20.676], [7.292, 9.929, 19.094], [0.332, 1.779, 24.254], [3.879, 6.346, 20.566], [7.671, 7.487, 15.384], [3.917, 7.659, 15.828], [5.589, 7.075, 22.283], [1.916, 0.862, 18.626], [0.673, 3.601, 17.144], [0.438, 3.161, 20.163], [9.094, 0.645, 18.708], [3.18, 2.873, 16.239], [3.84, 7.028, 24.235], [5.672, 0.847, 18.592], [5.47, 2.218, 20.138], [2.087, 9.796, 22.488], [0.853, 9.401, 17.055], [9.181, 9.576, 14.775], [3.837, 5.661, 22.762], [0.3, 9.908, 18.954], [6.102, 6.214, 18.449], [1.162, 3.089, 14.165], [3.836, 0.62, 20.586], [-0.521, 5.261, 15.533], [2.422, 8.772, 15.818], [5.838, 6.532, 16.148], [7.323, 4.282, 16.659], [9.002, 3.394, 18.463], [1.707, 5.958, 18.396], [5.377, 2.571, 16.369], [1.533, 1.376, 16.079], [3.485, -0.215, 16.785], [0.298, 8.34, 20.21], [7.68, 8.148, 13.238], [1.963, 4.922, 15.519], [8.215, 0.657, 14.501], [2.147, 9.936, 14.498], [6.902, 0.793, 15.755], [6.219, 4.325, 12.674], [9.544, 1.874, 15.478], [9.691, 7.595, 16.361], [7.888, 2.386, 13.342]]}, "run_times": ["melt and quench of 2 cells with the learned potential PET-MAD, 64 runs (166 atoms): 2,450 to 6,468 s each on 4 vCPUs (AMD EPYC, Intel Xeon).", "r²SCAN relaxation, 128 runs (166 atoms): 124 to 1,191 s each on 16 vCPUs (AMD EPYC, Intel Xeon).", "HSE06 single point, 4 runs (166 atoms): 526 to 824 s each on 16 vCPUs (AMD EPYC, Intel Xeon)."]}